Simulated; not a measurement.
{"reaction": "[SrEt2]2 → 2 SrEt2", "what": "Splitting the dimer of diethylstrontium, in the gas", "ligands": {"Et": "ethyl"}, "about": "Each species is calculated as one uncharged molecule in vacuum, in its lowest form found, whatever its form in a real solid, liquid or vapour. Molecules are chosen to fill series, and some have never been made.", "series": ["Splitting the dimer of MEt2, in the gas", "Splitting the dimer of SrZ2, in the gas"], "method": {"program": "The DFT code, in Gaussian basis sets, with all electrons and scalar relativity (X2C).", "structures": "Shapes, conformers and spins were searched with the learned potential OrbMol-v2. The lowest few of each spin were then relaxed in PBE0-D3(BJ), which also gave the harmonic vibrations. That used x2c-TZVPPall on C and H, and the energies' basis on other atoms.", "energies": "Single points on those structures, each with a search for lower electronic states, in x2c-TZVPPall (quadruple zeta from K on) with added diffuse functions, and with no counterpoise correction. Open shells are unrestricted, and so is a singlet where that lowers it. Each species has the spin that is lowest in ωB97M-V, which is the main method. ωB97M(2) is a double hybrid.", "CCSD(T)": "On restricted Hartree–Fock orbitals, in x2c-TZVPPall, plus MP2's change on going to x2c-QZVPPall with added diffuse functions. Hf to Hg instead have cc-pwCVTZ-PP and cc-pwCVQZ-PP, with core potentials. The valence is correlated, with any shells just under it, and the rest is frozen. It isn't extrapolated to a complete basis.", "thermal_terms": "An ideal gas at 1 bar, of rigid rotors with PBE0-D3(BJ)'s unscaled harmonic vibrations. The entropy of modes under about 100 cm⁻¹ is damped by Grimme's formula. Only one conformer counts, so entropies and free energies of floppy molecules are rough. All the methods share these terms, and the spin–orbit shift.", "charges_and_bond_orders": "Intrinsic charges and spin populations come from the DFT code's own form of intrinsic atomic orbitals, and bond orders are Wiberg–Mayer indices in similar orbitals.", "spin_orbit_coupling": "Its shift is that of self-consistent two-component PBE0, in a triple-zeta basis with spin–orbit core potentials on heavy atoms. A light degenerate radical has its first-order lowering instead, and a free F, Cl or Br atom has its hydride's shift plus that lowering (an atom's from the DFT code's built-in PBE atom)."}, "check_against_measurements": "This reaction counts as unchecked, as the check had too few cases like it. On 20 measured enthalpies of splitting dimers (halides of Li, Na, K, Al, Ga, In, Sn and Fe, and Al2Me6), ωB97M-V is off by a mean of 5 kJ/mol (3.1%), and passes the marks that were set beforehand.", "check_of_the_search": "Of 139 random reactions that were searched again, with 2.5 times the effort and other random starts, 0 of 263 species and 2 of 32 saddles came out over 4 kJ/mol lower. The largest fall in a barrier was 41 kJ/mol (13%). The reaction enthalpies moved by a mean of 0.1 kJ/mol (0.04%). That leaves out 1 whose repeat hadn't ended.", "products_less_reactants": {"enthalpy_at_298_K_kJ_per_mol": {"ωB97M-V": 238.6, "PBE0-D3(BJ)": 231.1, "r²SCAN-D4": 229.3, "ωB97M(2)": 243.7, "CCSD(T)": 254.7}, "agreement": "The 5 values agree on its sign. They span 25 kJ/mol, or 11% of ωB97M-V's.", "its_parts_kJ_per_mol": {"ωB97M-V electronic energy": 245.9, "spin–orbit shift": 0.0, "PBE0-D3(BJ) zero-point energy": -6.8, "heating to 298 K": -0.5}, "PBE0-D3(BJ)_entropy_at_298_K_J_per_mol_K": 178, "ωB97M-V_Gibbs_energy_at_1_bar_kJ_per_mol": {"298 K": 186, "500 K": 149, "700 K": 113}, "D3(BJ)_dispersion's_part_of_PBE0's_value_kJ_per_mol": 21.7}, "ceilings_on_the_rate": {"method": "A rough ceiling, as no path was searched: the equilibrium constant, times the rate at which the two products would rejoin if every collision of hard spheres 5 Å across did so, and at most kT/h. A barrier to rejoining, a change of spin or the need to line up makes the real rate lower, perhaps by powers of ten. It's the forward rate alone, in the high-pressure limit, so a small molecule at a reactor's pressure can be far slower, and a surface far faster. The rates aren't checked against measurements, and an error of 10 kJ/mol changes one 8-fold at 300 °C. The methods share their entropies, whose error can be tenfold too, and isn't in the spread.", "200 °C": {"log10_of_the_rate_per_s": {"ωB97M-V": -7.6, "PBE0-D3(BJ)": -6.8, "r²SCAN-D4": -6.6, "ωB97M(2)": -8.2, "CCSD(T)": -9.4}, "spread_across_methods_in_powers_of_ten": 2.8, "in_ωB97M-V": {"set_by": "the products' parting", "ΔH_kJ_per_mol": 236, "log10_of_the_prefactor_of_exp(−ΔH/RT)_per_s": 18.5}}, "300 °C": {"log10_of_the_rate_per_s": {"ωB97M-V": -3.1, "PBE0-D3(BJ)": -2.4, "r²SCAN-D4": -2.2, "ωB97M(2)": -3.5, "CCSD(T)": -4.5}, "spread_across_methods_in_powers_of_ten": 2.3, "in_ωB97M-V": {"set_by": "the products' parting", "ΔH_kJ_per_mol": 235, "log10_of_the_prefactor_of_exp(−ΔH/RT)_per_s": 18.4}}, "400 °C": {"log10_of_the_rate_per_s": {"ωB97M-V": 0.1, "PBE0-D3(BJ)": 0.7, "r²SCAN-D4": 0.8, "ωB97M(2)": -0.3, "CCSD(T)": -1.1}, "spread_across_methods_in_powers_of_ten": 2.0, "in_ωB97M-V": {"set_by": "the products' parting", "ΔH_kJ_per_mol": 234, "log10_of_the_prefactor_of_exp(−ΔH/RT)_per_s": 18.3}}}, "species": [{"species": "[SrEt2]2", "name": "diethylstrontium dimer", "formula": "C8H20Sr2", "spin": "singlet", "starts_relaxed": {"by the learned potential": 72, "by DFT, until clearly higher": 4}, "in_PBE0-D3(BJ)": {"bonds_to_the_centre": [{"ligand": "Et", "count": 1, "distances_Å": {"Sr–C": 2.546}, "bond_order": 0.34, "relaxed_force_constant_N_per_m": 93, "ligand's_intrinsic_charge_e": -0.9}, {"ligand": "Et", "count": 3, "binds": "bridging", "distances_Å": {"Sr–C": [2.61, 2.779]}, "sum_of_those_bonds'_orders": 0.38, "ligand's_intrinsic_charge_e": -0.9}], "angles_degrees": {"C–Sr–C": [85, 86, 123, 125, 137]}, "distance_between_the_centres_Å": 3.16, "bond_order_between_the_centres": 0.04, "centre's_charge_e": {"intrinsic": 1.78, "Bader": 1.53}, "dipole_moment_D": 8.88, "highest_filled_level_eV": -4.0, "orbital_gap_eV": 2.66, "zero_point_energy_kJ_per_mol": 649.9, "entropy_at_298_K_J_per_mol_K": 637, "strongest_harmonic_infrared_bands_[cm⁻¹,km/mol]": [[2917, 195], [2966, 150], [2975, 193], [3014, 213], [3032, 194]], "atoms_Å": "Sr 0.000 0.000 0.000; C -0.064 1.587 2.434; C -0.354 0.086 2.520; H 0.944 1.797 2.034; H -0.110 2.156 3.374; H -0.766 2.113 1.762; H -1.347 -0.068 2.958; H 0.359 -0.383 3.209; C 3.177 1.132 -2.468; C 2.243 1.053 -1.259; H 2.785 1.788 -3.269; H 3.349 0.145 -2.928; H 4.179 1.531 -2.274; H 2.176 2.054 -0.810; H 2.747 0.431 -0.503; Sr 0.531 0.341 -3.096; C 0.034 -2.436 -3.408; C 0.115 -1.971 -1.953; H -0.074 -3.516 -3.562; H 0.939 -2.177 -3.989; H -0.821 -1.989 -3.942; H -0.799 -2.323 -1.448; H 0.940 -2.512 -1.467; C -1.541 2.276 -3.144; C -1.474 1.458 -1.853; H -2.400 2.950 -3.240; H -1.604 1.643 -4.050; H -0.657 2.921 -3.273; H -1.472 2.176 -1.018; H -2.417 0.900 -1.750"}}, {"species": "SrEt2", "name": "diethylstrontium", "formula": "C4H10Sr", "spin": "singlet", "starts_relaxed": {"by the learned potential": 32, "by DFT, until clearly higher": 3}, "in_PBE0-D3(BJ)": {"bonds_to_the_centre": [{"ligand": "Et", "count": 2, "distances_Å": {"Sr–C": 2.482}, "bond_order": 0.42, "relaxed_force_constant_N_per_m": 106, "ligand's_intrinsic_charge_e": -0.87}], "angles_degrees": {"C–Sr–C": [116]}, "centre's_charge_e": {"intrinsic": 1.74, "Bader": 1.47}, "dipole_moment_D": 5.52, "highest_filled_level_eV": -4.6, "orbital_gap_eV": 3.18, "zero_point_energy_kJ_per_mol": 321.5, "entropy_at_298_K_J_per_mol_K": 407, "strongest_harmonic_infrared_bands_[cm⁻¹,km/mol]": [[399, 107], [2904, 150], [3001, 119], [3031, 135], [3080, 92]], "atoms_Å": "Sr 0.000 0.000 0.000; C -2.212 1.391 -1.091; C -2.418 0.539 0.163; H -1.446 2.173 -0.943; H -1.875 0.790 -1.958; H -3.089 1.936 -1.467; H -3.205 -0.202 -0.014; H -2.755 1.174 0.989; C 1.466 0.226 2.414; C 1.515 1.376 1.406; H 0.438 0.022 2.762; H 1.841 -0.726 1.988; H 2.049 0.352 3.336; H 2.553 1.583 1.125; H 1.120 2.287 1.867"}}], "notes_on_the_results": {"remarks": ["The dimer is bridged by 3 Et."]}, "run_times": ["search over shapes, conformers and spins, with the learned potential OrbMol-v2, 2 runs (15 to 30 atoms): 53 to 353 s each on 4 vCPUs (AMD EPYC).", "PBE0-D3(BJ) relaxations and vibrations, in the DFT code (30 atoms): 918 s on 16 vCPUs (AMD EPYC).", "single points in four functionals, with PBE0's charges and bond orders, in the DFT code (30 atoms): 259 s on 16 vCPUs (AMD EPYC).", "PBE0-D3(BJ) relaxations and vibrations, in the DFT code (15 atoms): 214 s on 8 vCPUs (AMD EPYC).", "single points in four functionals, with PBE0's charges and bond orders, in the DFT code (15 atoms): 167 s on 8 vCPUs (AMD EPYC).", "PBE0 single points without and with spin–orbit coupling, in the DFT code (30 atoms): 32 s on 8 vCPUs (AMD EPYC).", "CCSD(T) in a triple-zeta basis, and MP2 in a quadruple-zeta one, in the DFT code (30 atoms): 51 s on one H200.", "PBE0 single points without and with spin–orbit coupling, in the DFT code (15 atoms): 15 s on 4 vCPUs (AMD EPYC).", "CCSD(T) in a triple-zeta basis, and MP2 in a quadruple-zeta one, in the DFT code (15 atoms): 183 s on 16 vCPUs (Intel Xeon)."]}